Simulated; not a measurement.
{"formula": "LaMg", "space_group": "Pm-3m", "property": "relaxed structure and ground state", "method": {"name": "r²SCAN+D3", "program": "dft", "in_general": "The crystal is relaxed with density functional theory in a plane-wave PAW code, using r²SCAN+D3, with spin. That is r²SCAN, a meta-GGA functional, with the D3(BJ) correction for dispersion forces. DFT starts from a learned potential's guess (PET-MAD or PET-OMat) where that lies near the starting structure, and from the starting structure too where the guess goes far. A few collinear magnetic orders are tried wherever a moment survives, and the relaxation keeps the starting symmetry unless such an order lowers it. All this is at 0 K, for perfectly ordered crystals, without zero-point energy, spin–orbit coupling or a Hubbard U. D3 adds an attraction between pairs of atoms, whose strength goes by their elements and their numbers of neighbours. It is used with Becke–Johnson damping and without its three-body term. D4 has one, but its pair terms differ too, since they depend on charges and have other fitted numbers. In the binding between layers, chains or molecules, that difference outweighed the triples in about half of 38 crystals that we compared. For some elements the pairs' strength can change abruptly with the number of neighbours, which put steps of up to 75 meV per atom in the energies of their measured crystals as we scaled the cells. Such steps turned up with Cr, Mn, Fe, Co, Ni, Ge, Mo, Tc, Ru, Pd, In, Sn, W, Re, Tl and Pb, though seldom with some of them."}, "structure": {"cell": {"a": 3.947}, "sites": [["La", "1a", 0, 0, 0], ["Mg", "1b", 0.5, 0.5, 0.5]], "relaxed_in": "r²SCAN+D3", "starting_structure": "a measured one from the Crystallography Open Database", "before_relaxation": {"space_group": "Pm-3m", "cell": {"a": 3.97}, "sites": [["La", "1a", 0, 0, 0], ["Mg", "1b", 0.5, 0.5, 0.5]]}}, "values": {"volume_Å3_per_atom": 30.75, "density_g_per_cm3": 4.41, "formation_energy_eV_per_atom": -0.116, "band_gap_eV": 0.0, "magnetic_order": "none"}, "measured": ["Measured at an unlisted temperature: a = 3.970 Å (Iandelli and Palenzona, Journal of the Less-Common Metals 9, 1, 1965; COD 1523871). The relaxed volume is 1.7% smaller."], "notes_on_the_results": {"notes": ["Relaxed LaMg: space group Pm-3m, 2 atoms in the primitive cell, 30.75 Å³ per atom, 4.41 g/cm³", "Neighbours: La has 8 Mg at 3.42 Å and 6 La at 3.95 Å. Mg has 8 La at 3.42 Å [cube]. The shortest Mg–Mg distance is 3.95 Å.", "Formation energy: −0.116 eV per atom, from double hcp La (space group P6_3/mmc) and hcp Mg (space group P6_3/mmc).", "Magnetism: no moments. No lower state came from starting with parallel or opposed spins.", "Band gap (r²SCAN+D3): none, so it is a metal. The density of states at the Fermi level, averaged over about 0.1 eV, is 1.03 per eV per atom."]}, "run_times": {"this_calculation": ["r²SCAN+D3 single point, 8 runs: from 4 s (2 atoms, 128 k-points, spin-polarised) to 8 s (4 atoms, 432 k-points, spin-polarised, light settings) on 4 vCPUs, summing to 44 s.", "r²SCAN+D3 relaxation, 2 runs (2 atoms): 7 s (1,458 k-points, 4 steps) and 7 s (3,456 k-points, 2 steps) on 4 vCPUs (Intel Xeon).", "r²SCAN+D3 single point with band energies (2 atoms, 686 k-points, bands at 140 k-points): 5 s on 4 vCPUs (AMD EPYC).", "s-dftd3, D3 dispersion energies at several volumes (2 atoms): 2 s on 4 vCPUs (AMD EPYC).", "Together these used 4.3 vCPU-minutes."]}}